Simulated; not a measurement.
{"series": "Core levels after a step on several surfaces: first MoCl₅ binds at X–H and loses Cl as HCl; and in this step N₂H₄ replaces the grafted group's Cl with NHNH₂, releasing HCl", "what_changes": "the surface", "about": "These values are gathered from the members' own records, and the series may have further members that aren't given here. A pair of members is compared in the methods that have both. The methods disagree on it if two put it in opposite orders, each by more than any stated margin, and it's otherwise too close to tell if one is within that margin. Signs are counted likewise. A percentage is null where the mean size is within the margin. Agreement between methods doesn't show that they're right.", "quantities": [{"quantity": "Mo 3d5/2 binding energy from the clean face's vacuum level, in eV", "methods_and_checks": ["Plane-wave PAW DFT in VASP 6.6.1, as the difference of total energies with and without a core hole, corrected on a surface for the hole's periodic images. Each functional takes the same structure, which r²SCAN+rVV10 in our DFT code relaxed, mostly from a learned potential's proposal. Each element's binding energies are tied to one measured line, so the functionals' agreement on their size shows little, and it's their changes between members that test them. The runs have a frozen core, and on our test molecules r²SCAN's 2p shifts of Al, Si, P and S were on average 6 to 7% larger than all-electron PySCF's, by up to 0.6 eV, and some metals' were off by as large a share or more. A small shift whose initial- and final-state parts nearly cancel can be off by a larger one. A member with unlike atoms of an element gives the sort that its note names. Unless the quantity names an element, that atom can be of another element from one member to the next, as the one that binds comes first. Outside metals each face has its own zero, its vacuum level, so a change of binding energy between faces includes that of their potentials, and spectra wouldn't show it as it stands. Members can differ in their site and coverage, and their own records have the known errors."], "members": [{"member": "α-cristobalite SiO₂(101) with 4.9 single silanols per nm²", "note": "3d5/2 of Mo in Cl3H3MoN2, bonded to N and 3 Cl, and to O of the surface; its own record has a doubt; its sort is unchecked against measurements", "r²SCAN": 237.03, "HSE06": 237.6, "PBEsol": 236.58}, {"member": "β-Si₃N₄(0001) with 6.0 NH₂ and 6.0 NH per nm²", "note": "3d5/2 of Mo in Cl3H3MoN2, bonded to N and 3 Cl, and to N of the surface; its own record has a doubt; its sort is unchecked against measurements", "r²SCAN": 233.99, "HSE06": 234.59, "PBEsol": 233.59}], "agreement": {"margin": 0.1, "all methods": {"on_each_member's_sign": {"agree": 2, "disagree": 0}, "on_each_pair's_order": {"agree": 1, "disagree": 0}}, "HSE06 against r²SCAN": {"on_each_member's_sign": {"agree": 2, "disagree": 0}, "on_each_pair's_order": {"agree": 1, "disagree": 0}, "mean_difference": 0.585, "mean_absolute_difference_as_percent_of_the_mean_size": 0.2, "mean_absolute_difference_in_changes_between_members_as_percent_of_their_mean_size": 1.0}, "PBEsol against r²SCAN": {"on_each_member's_sign": {"agree": 2, "disagree": 0}, "on_each_pair's_order": {"agree": 1, "disagree": 0}, "mean_difference": -0.425, "mean_absolute_difference_as_percent_of_the_mean_size": 0.2, "mean_absolute_difference_in_changes_between_members_as_percent_of_their_mean_size": 1.6}}}, {"quantity": "Cl 2p3/2 binding energy from the clean face's vacuum level, in eV", "methods_and_checks": ["Plane-wave PAW DFT in VASP 6.6.1, as the difference of total energies with and without a core hole, corrected on a surface for the hole's periodic images. Each functional takes the same structure, which r²SCAN+rVV10 in our DFT code relaxed, mostly from a learned potential's proposal. Each element's binding energies are tied to one measured line, so the functionals' agreement on their size shows little, and it's their changes between members that test them. The runs have a frozen core, and on our test molecules r²SCAN's 2p shifts of Al, Si, P and S were on average 6 to 7% larger than all-electron PySCF's, by up to 0.6 eV, and some metals' were off by as large a share or more. A small shift whose initial- and final-state parts nearly cancel can be off by a larger one. A member with unlike atoms of an element gives the sort that its note names. Unless the quantity names an element, that atom can be of another element from one member to the next, as the one that binds comes first. Outside metals each face has its own zero, its vacuum level, so a change of binding energy between faces includes that of their potentials, and spectra wouldn't show it as it stands. Members can differ in their site and coverage, and their own records have the known errors."], "members": [{"member": "α-cristobalite SiO₂(101) with 4.9 single silanols per nm²", "note": "2p3/2 of Cl in Cl3H3MoN2, bonded to Mo; the mean of 1 at 204.06 and 2 at 204.99 in r²SCAN; its sort is unchecked against measurements", "r²SCAN": 204.68, "HSE06": 204.76, "PBEsol": 204.68}, {"member": "β-Si₃N₄(0001) with 6.0 NH₂ and 6.0 NH per nm²", "note": "2p3/2 of Cl in Cl3H3MoN2, bonded to Mo; its sort is unchecked against measurements", "r²SCAN": 201.91, "HSE06": 201.91, "PBEsol": 202.0}], "agreement": {"margin": 0.1, "all methods": {"on_each_member's_sign": {"agree": 2, "disagree": 0}, "on_each_pair's_order": {"agree": 1, "disagree": 0}}, "HSE06 against r²SCAN": {"on_each_member's_sign": {"agree": 2, "disagree": 0}, "on_each_pair's_order": {"agree": 1, "disagree": 0}, "mean_difference": 0.04, "mean_absolute_difference_as_percent_of_the_mean_size": 0.0, "mean_absolute_difference_in_changes_between_members_as_percent_of_their_mean_size": 2.9}, "PBEsol against r²SCAN": {"on_each_member's_sign": {"agree": 2, "disagree": 0}, "on_each_pair's_order": {"agree": 1, "disagree": 0}, "mean_difference": 0.045, "mean_absolute_difference_as_percent_of_the_mean_size": 0.0, "mean_absolute_difference_in_changes_between_members_as_percent_of_their_mean_size": 3.2}}}, {"quantity": "N 1s binding energy from the clean face's vacuum level, in eV", "methods_and_checks": ["Plane-wave PAW DFT in VASP 6.6.1, as the difference of total energies with and without a core hole, corrected on a surface for the hole's periodic images. Each functional takes the same structure, which r²SCAN+rVV10 in our DFT code relaxed, mostly from a learned potential's proposal. Each element's binding energies are tied to one measured line, so the functionals' agreement on their size shows little, and it's their changes between members that test them. The runs have a frozen core, and on our test molecules r²SCAN's 2p shifts of Al, Si, P and S were on average 6 to 7% larger than all-electron PySCF's, by up to 0.6 eV, and some metals' were off by as large a share or more. A small shift whose initial- and final-state parts nearly cancel can be off by a larger one. A member with unlike atoms of an element gives the sort that its note names. Unless the quantity names an element, that atom can be of another element from one member to the next, as the one that binds comes first. Outside metals each face has its own zero, its vacuum level, so a change of binding energy between faces includes that of their potentials, and spectra wouldn't show it as it stands. Members can differ in their site and coverage, and their own records have the known errors."], "members": [{"member": "α-cristobalite SiO₂(101) with 4.9 single silanols per nm²", "note": "1s of N in Cl3H3MoN2, bonded to 2 H and N; its sort is unchecked against measurements", "r²SCAN": 405.88, "HSE06": 405.97, "PBEsol": 405.78}, {"member": "β-Si₃N₄(0001) with 6.0 NH₂ and 6.0 NH per nm²", "note": "1s of N in Cl3H3MoN2, bonded to H, N and Mo; its sort is unchecked against measurements", "r²SCAN": 402.2, "HSE06": 402.2, "PBEsol": 402.31}], "agreement": {"margin": 0.1, "all methods": {"on_each_member's_sign": {"agree": 2, "disagree": 0}, "on_each_pair's_order": {"agree": 1, "disagree": 0}}, "HSE06 against r²SCAN": {"on_each_member's_sign": {"agree": 2, "disagree": 0}, "on_each_pair's_order": {"agree": 1, "disagree": 0}, "mean_difference": 0.045, "mean_absolute_difference_as_percent_of_the_mean_size": 0.0, "mean_absolute_difference_in_changes_between_members_as_percent_of_their_mean_size": 2.4}, "PBEsol against r²SCAN": {"on_each_member's_sign": {"agree": 2, "disagree": 0}, "on_each_pair's_order": {"agree": 1, "disagree": 0}, "mean_difference": 0.005, "mean_absolute_difference_as_percent_of_the_mean_size": 0.0, "mean_absolute_difference_in_changes_between_members_as_percent_of_their_mean_size": 5.7}}}, {"quantity": "shift from the substrate's own line, of a surface atom that the species has changed, in eV", "methods_and_checks": ["Plane-wave PAW DFT in VASP 6.6.1, as the difference of total energies with and without a core hole, corrected on a surface for the hole's periodic images. Each functional takes the same structure, which r²SCAN+rVV10 in our DFT code relaxed, mostly from a learned potential's proposal. Each element's binding energies are tied to one measured line, so the functionals' agreement on their size shows little, and it's their changes between members that test them. The runs have a frozen core, and on our test molecules r²SCAN's 2p shifts of Al, Si, P and S were on average 6 to 7% larger than all-electron PySCF's, by up to 0.6 eV, and some metals' were off by as large a share or more. A small shift whose initial- and final-state parts nearly cancel can be off by a larger one. A member with unlike atoms of an element gives the sort that its note names. Unless the quantity names an element, that atom can be of another element from one member to the next, as the one that binds comes first. Outside metals each face has its own zero, its vacuum level, so a change of binding energy between faces includes that of their potentials, and spectra wouldn't show it as it stands. Members can differ in their site and coverage, and their own records have the known errors."], "members": [{"member": "α-cristobalite SiO₂(101) with 4.9 single silanols per nm²", "note": "1s of surface O bonded to Si, and to Mo of the species; its sort is unchecked against measurements", "r²SCAN": -0.53, "HSE06": -0.49, "PBEsol": -0.49}, {"member": "β-Si₃N₄(0001) with 6.0 NH₂ and 6.0 NH per nm²", "note": "1s of surface N bonded to Si, and to Mo of the species; its sort is unchecked against measurements", "r²SCAN": 0.11, "HSE06": 0.2, "PBEsol": 0.15}], "agreement": {"margin": 0.1, "all methods": {"on_each_member's_sign": {"agree": 2, "disagree": 0}, "on_each_pair's_order": {"agree": 1, "disagree": 0}}, "HSE06 against r²SCAN": {"on_each_member's_sign": {"agree": 2, "disagree": 0}, "on_each_pair's_order": {"agree": 1, "disagree": 0}, "mean_difference": 0.065, "mean_absolute_difference_as_percent_of_the_mean_size": 20.3, "mean_absolute_difference_in_changes_between_members_as_percent_of_their_mean_size": 7.8}, "PBEsol against r²SCAN": {"on_each_member's_sign": {"agree": 2, "disagree": 0}, "on_each_pair's_order": {"agree": 1, "disagree": 0}, "mean_difference": 0.04, "mean_absolute_difference_as_percent_of_the_mean_size": 12.5, "mean_absolute_difference_in_changes_between_members_as_percent_of_their_mean_size": 0.0}}}]}